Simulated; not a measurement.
{"formula": "FeNi4Pt3", "space_group": "C2/m", "property": "magnetic ground state among collinear orders", "method": {"name": "r²SCAN", "program": "dft", "known_error": "On metals of V to Ni other than oxides and halides in our tests, it told rightly whether a magnet has a net moment or is an antiferromagnet in 82 of 96, made strong magnets' net moments 14% too large on average, and gave moments to 13 of 22 that have no magnetic order. Its competing phases and elements may have used any of our builds. Put on one zero, their energies agreed within 0.13 meV per atom in nine of ten, but about one magnetic run in fifty ended in another state."}, "notes": ["The moments are spins alone, and a site's is that within a sphere whose radius is about 0.4 of its atom's shortest bond.", "A label such as Ni1 counts that element's sites, in the structure's order.", "The values with spin–orbit coupling rest on a further run, with no atom moved and the spins started along c. All the others leave it out.", "Moments that are too large can reverse the polarisation's sign, as they do in iron.", "r²SCAN puts the magnetic metals Cr, Fe and Co too low in energy beside many of their compounds, so one that has been made can seem unstable, most of all where that element is among its competing phases.", "In our tests r²SCAN made most magnetic metals' net moments too large, a few by over half. A weak moment can be several times too large, and even a large one may not be real."], "caution": "Some of these results are doubtful; see the notes after them.", "values": {"magnetic_order": "ferromagnetic", "kind_of_order_is_decided_in_this_method": true, "net_moment_μB_per_formula_unit": 7.24, "magnetisation_T": 0.82, "site_moments_μB": {"Fe": 3.23, "Ni1": 0.93, "Ni2": 0.9, "Pt1": 0.35, "Pt2": 0.22}, "spin_polarisation_at_fermi_level_percent": -58, "with_spin_orbit": {"sizes_of_spin_moments_μB": {"Fe": 3.22, "Ni": 0.89, "Pt": {"from": 0.2, "to": 0.33}}, "net_spin_moment_μB_per_formula_unit": 7.09}, "without_it_on_the_same_k_points": {"sizes_of_spin_moments_μB": {"Fe": 3.23, "Ni": 0.91, "Pt": {"from": 0.21, "to": 0.34}}, "net_spin_moment_μB_per_formula_unit": 7.16}, "list_of_orders": [{"order": "parallel spins", "energy_meV_per_magnetic_atom": 0}, {"order": "spins opposed in none of the Fe–Fe pairs at 2.68 Å, none at 4.59 Å and half at 8.52 Å", "energy_meV_per_magnetic_atom": 12.7}, {"order": "spins opposed in none of the Fe–Fe pairs at 2.68 Å, none at 4.59 Å and all at 8.52 Å", "energy_meV_per_magnetic_atom": 25}, {"order": "spins opposed in none of the Fe–Fe pairs at 2.68 Å, all at 4.59 Å and none at 8.52 Å", "energy_meV_per_magnetic_atom": 60}, {"order": "spins opposed in all of the Fe–Fe pairs at 2.68 Å, none at 4.59 Å and half at 8.52 Å", "energy_meV_per_magnetic_atom": 113}]}, "structure": {"cell": {"a": 16.807, "b": 2.679, "c": 4.591, "beta": 95.02}, "sites": [["Fe", "2a", 0, 0, 0], ["Ni", "4i", 0.1223, 0, 0.3601], ["Ni", "4i", 0.3787, 0, 0.1144], ["Pt", "2d", 0, 0.5, 0.5], ["Pt", "4i", 0.2505, 0, 0.7496]], "relaxed_in": "r²SCAN", "starting_structure": "a calculated one from the Alexandria database"}, "ground_state": {"method": "r²SCAN", "program": "dft", "energy_above_hull_meV_per_atom": 80}, "notes_on_the_results": {"notes": ["By their coarse meshes of k-points, the list's energies can be several meV off.", "The polarisation is averaged over about 0.1 eV, and is negative since it favours the minority spin.", "This is the lowest state found from 11 collinear starts. The list's distances and energies, per Fe or Ni atom, are from rougher runs with fewer k-points, on the structure relaxed from parallel spins. With the two compared states relaxed and with the full k-points, the best other state of short period (spins opposed in none of the pairs at 2.68 Å, none at 4.59 Å and all at 8.52 Å) lies 25 meV per Fe or Ni atom higher. An order that turns over less often, as with two layers up and two down, or unevenly, as with one spin in four, lies closer to parallel spins, at +12.2 meV per Fe or Ni atom with the full k-points, but isn't counted as the best other state. The list leaves out further states, from +66 up."]}}